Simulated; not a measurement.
{"formula": "U3Pt3Sn4", "space_group": "I-43d", "property": "electric field gradients and quadrupole couplings", "method": {"name": "r²SCAN", "program": "dft", "known_error": "These runs use the DFT code's usual PAW data, as the ground state did."}, "notes": ["The gradients are for atoms at rest. Vzz is the tensor's principal value of largest size.", "Spin–orbit coupling is left out, which can move the gradients at and beside U, Pt and Sn. In our tests it moved some heavy elements' by next to nothing, and Bi's in Bi₂Se₃ by over half.", "We haven't compared a gradient at Pt with measurement, so the known error doesn't cover it.", "The remaining notes are on the crystal's structure and ground state.", "A partly filled 5f shell has several states in r²SCAN, and a calculation can end in one that is up to 0.1 eV per atom above the lowest, with another gap and another ranking of the magnetic orders. In our tests, r²SCAN's volumes for metals with moments on uranium ran from 4% too small to 7% too large.", "DFT can miss strong correlation in the 5f bands of uranium, so the real states at the Fermi level may be quite different.", "r²SCAN can give a metal moments that are too large, or that the real one lacks, and can choose the wrong order."], "caution": "Some of these results are doubtful; see the notes after them.", "values": {"sites": {"U": {"Vzz_1e21_V_per_m2": null}, "Pt": {"Vzz_1e21_V_per_m2": -4.73, "asymmetry": 0.91, "Vzz_axis": "along ⟨100⟩"}, "Sn": {"Vzz_1e21_V_per_m2": 3.68, "asymmetry": 0.53}}}, "structure": {"cell": {"a": 9.802}, "sites": [["U", "12a", 0.375, 0, 0.25], ["Pt", "12b", 0.875, 0, 0.25], ["Sn", "16c", 0.0848, 0.0848, 0.0848]], "relaxed_in": "r²SCAN", "starting_structure": "a calculated one from the Materials Project"}, "ground_state": {"method": "r²SCAN", "program": "dft", "energy_above_hull_meV_per_atom": 16, "magnetic_order": "antiferromagnetic"}, "notes_on_the_results": {"notes": ["In 10²¹ V/m², Vzz comes out as +15.3 (asymmetry 0.11) at U. That isn't given as a value, since the f shell may be partly filled, and this calculation can't be relied on for which of its orbitals are filled.", "By Löwdin's projections in the DFT code, Pt's d orbitals hold 8.89 electrons, and dxy + dx²−y² − (dxz + dyz)/2 − dz² is −0.01, with z along the axis of Vzz. These counts move charge from anions to cations, so they compare only between sites with like neighbours, and to about 0.03 electron. A positive imbalance makes Vzz more positive, but uneven p orbitals, which aren't counted, often outweigh it.", "The gradient at Pt is what is left of large parts that cancel.", "At Sn, a coarser mesh of k-points may change the gradient by up to a quarter, or by 0.04 × 10²¹ V/m² where it is small.", "The gradients are those of the magnetic state, whose order, uneven filling of the orbitals or slight distortion can give a site a gradient or an asymmetry that the structure's symmetry forbids. Where it makes a site's atoms differ, the largest is given. Vzz runs from +2.81 to +3.68 at Sn.", "Where the asymmetry is near 1, Vzz's sign and axis say little.", "The remaining notes are on the crystal's structure and ground state.", "The ground state's moments on uranium are the spins alone, without the orbital moments that spin–orbit coupling brings. The real moments on uranium, and their order, may be quite different, and in many such metals they vanish.", "A distortion to a lower symmetry strains the crystal by up to 0.2% and shifts atoms by up to 0.02 Å, which is averaged out in the structure that is given."]}, "run_times": {"this_property": ["r²SCAN single point with electric field gradients (20 atoms, 480 k-points, spin-polarised): 28 min on 60 vCPUs (Intel Xeon).", "r²SCAN single point with electric field gradients on a coarser k-mesh as a check (20 atoms, 200 k-points, spin-polarised): 19 min on 16 vCPUs (Intel Xeon).", "r²SCAN single point, with its SCF unconverged (20 atoms, 6×6×6 k-mesh, spin-polarised): 25 min on 16 vCPUs (AMD EPYC).", "r²SCAN single point (20 atoms, 6×6×6 k-mesh, spin-polarised): 53 min on 32 vCPUs (Intel Xeon).", "Together these used 69 vCPU-hours."]}}